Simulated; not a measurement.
{"material": "amorphous Sc₀.₇Mg₀.₃O₁.₃₅ on monolayer WS₂", "family": "amorphous insulators on monolayer channels", "design": {"channel": "WS2", "host": "Sc", "guest": "Mg", "share": 0.3, "nitrogen": 0}, "what": "one periodic stack of amorphous Sc₀.₇Mg₀.₃O₁.₃₅ and monolayer WS₂, with two interfaces", "formula": "Mg16Sc38W12H8O77S24", "method": "A stack is periodic, with one perfect trigonal prismatic sheet of 12 formula units between the two faces of a film of the insulator. The film was melted and quenched alone by the learned potential PET-MAD, with every mass set to 25 u, and four hydrogens on each face, which extra anions balance (two H₂O in an oxide). Restraints kept it within 21 Å, the anions apart, and each hydrogen on an anion near its face. That potential, with D3's dispersion, laid the sheet on the film and set the stack's height. Then r²SCAN+rVV10 relaxed its atoms for up to about eight steps at Γ, and r²SCAN at one other k-point lined up the sheet and the film's middle by the potentials at their atoms. The insulator's edges are medians over 6 cells of the glass alone, which PET-MAD quenched and r²SCAN relaxed. They are from PBE0 with 1/ε∞ of exact exchange, in one snapshot of PET-MAD's zero-point and 300 K vibrations. The sheet is cut from the 2H crystal, as r²SCAN+rVV10 relaxes that. Its edges are the free sheet's in HSE06, each moved as spin–orbit coupling moves r²SCAN's. The code is our DFT code, but for the crystal, the spin–orbit shifts and the glass's ε∞, which are VASP's.", "check_against_measurements": {"summary": "This method failed its check, against 20 barriers for holes by photoemission on MoS₂ and WS₂ of one or more layers. A change of insulator was 1.31 eV off (root mean square), where 0.5 was allowed and predicting no change gives 1.28. The values were 1.0 eV off, and the worst, one each of TiO₂ and ZnO, 2.5 eV. Three changes of channel on silica were 0.95 eV off, against 0.57. Six conduction edges by internal photoemission were from 0.4 eV too low to 1.4 eV too high. These figures are from before hydrogen was tethered to the anions in the melt. The channel's gap, which the barrier for electrons subtracts, is unchecked, as are the density, the permittivity and the bonds.", "properties": {}}, "caveats": ["The barriers rest on the dipoles of the film's faces, which the potential and the assumed amount of hydrogen set, and the standard errors leave that out. The potential feels no long-range field, and nothing keeps a film unpolarised. So a stack's barriers are for the film's middle, between faces whose own can differ by 2 eV. An insulator that is grown on a sheet may meet it quite differently, and its screening of the sheet's gap isn't included.", "A stack has a gap if r²SCAN gives it over 0.3 eV at its one k-point. The others are averaged in, and the mean is unsound if they are the majority.", "By our own rule, a cell is partly crystallised if its cations' strongest Bragg peak is over half a perfect crystal's. Glassy ones have 0.15 to 0.4 of it, and some lie between.", "The hybrid's gaps of these glasses can miss those of real films by about 2 eV either way. Silica's is 9.9 eV against a measured 8.9 (Afanas'ev and Stesmans, 2000).", "The quick quench leaves defects in some films, such as molecules of water, or silicon with under four anions."], "this_stack": {"electron_barrier_ev": 2.171, "hole_barrier_ev": 1.584, "r2scan_gap_at_one_k_point_ev": 2.298}, "mean_of_all_stacks": {"electron_barrier_ev": 2.591, "hole_barrier_ev": 1.164, "percent_with_a_gap": 100.0}, "partly_crystallised": false, "strongest_bragg_peak_of_the_cations": 0.25, "closest_pair_across_without_hydrogen": {"atoms": "S–O", "angstrom": 2.87}, "hydrogens_on_no_anion": 0, "oxygens_with_two_or_more_hydrogens": 0, "quench_ps": 14.4, "structure_from_learned_potential": {"lattice_angstrom": [[10.97, 0.0, 0.0], [-5.485, 9.5, 0.0], [0.0, 0.0, 23.289]], "sites_fractional": [["W", 0.1482, 0.667, 0.0575], ["S", 0.8139, 0.3311, 0.9917], ["S", 0.8161, 0.3341, 0.1255], ["W", 0.3156, 0.0004, 0.0584], ["S", 0.9802, 0.6654, 0.9914], ["S", 0.982, 0.6658, 0.1254], ["W", 0.1491, 0.1674, 0.0589], ["S", 0.817, 0.8347, 0.991], ["S", 0.8161, 0.8338, 0.1257], ["W", 0.3176, 0.5005, 0.058], ["S", 0.9824, 0.1669, 0.9912], ["S", 0.9825, 0.1679, 0.1259], ["W", 0.4827, 0.8335, 0.0585], ["S", 0.1494, 0.4998, 0.9916], ["S", 0.1509, 0.5019, 0.1238], ["W", 0.4805, 0.332, 0.0582], ["S", 0.1478, 0.9998, 0.9919], ["S", 0.1487, 0.9999, 0.1258], ["W", 0.6496, 0.6692, 0.058], ["S", 0.3153, 0.3329, 0.9912], ["S", 0.3157, 0.3342, 0.1258], ["W", 0.8163, 0.0005, 0.0587], ["S", 0.4839, 0.6687, 0.9915], ["S", 0.4825, 0.6672, 0.1256], ["W", 0.6484, 0.1658, 0.0591], ["S", 0.3159, 0.8338, 0.9907], ["S", 0.3146, 0.833, 0.1248], ["W", 0.8158, 0.4993, 0.058], ["S", 0.4828, 0.1664, 0.9915], ["S", 0.4817, 0.1669, 0.1259], ["W", 0.9816, 0.8325, 0.0586], ["S", 0.6487, 0.5003, 0.9914], ["S", 0.6479, 0.5008, 0.1227], ["W", 0.9819, 0.3328, 0.0581], ["S", 0.649, 0.9996, 0.9921], ["S", 0.6492, 0.9995, 0.126], ["O", 0.0706, 0.3355, 0.8158], ["Mg", 0.1519, 0.4997, 0.8689], ["O", 0.8634, 0.7606, 0.8111], ["Sc", 0.7532, 0.972, 0.5093], ["Mg", 0.9803, 0.477, 0.3082], ["O", 0.5261, 0.5466, 0.4614], ["Sc", 0.6471, 0.0469, 0.7897], ["Sc", 0.8011, 0.6514, 0.297], ["O", 0.1295, 0.1173, 0.3744], ["Sc", 0.5154, 0.7207, 0.4391], ["O", 0.8268, 0.0095, 0.6087], ["O", 0.5578, 0.3548, 0.5277], ["Sc", 0.8571, 0.2285, 0.6309], ["O", 0.0906, 0.0594, 0.6459], ["Mg", 0.0387, 0.1281, 0.5717], ["Sc", 0.2821, 0.0741, 0.396], ["Mg", 0.9702, 0.3805, 0.7442], ["O", 0.0981, 0.7154, 0.6656], ["Sc", 0.1981, 0.9704, 0.5443], ["O", 0.7844, 0.2629, 0.7814], ["O", 0.2261, 0.9451, 0.3251], ["O", 0.1858, 0.5139, 0.7218], ["O", 0.3712, 0.3259, 0.7938], ["O", 0.7113, 0.2902, 0.439], ["Sc", 0.3494, 0.8562, 0.4824], ["Mg", 0.2658, 0.7618, 0.6172], ["Mg", 0.5609, 0.4817, 0.8021], ["Sc", 0.5205, 0.4665, 0.3797], ["O", 0.7058, 0.1697, 0.5635], ["O", 0.9836, 0.654, 0.2895], ["Sc", 0.6243, 0.3135, 0.3037], ["O", 0.3043, 0.654, 0.4649], ["Sc", 0.6614, 0.5624, 0.5291], ["O", 0.9355, 0.8058, 0.3725], ["O", 0.8553, 0.3961, 0.6712], ["O", 0.7408, 0.8432, 0.4365], ["O", 0.2766, 0.5917, 0.5944], ["O", 0.4889, 0.9021, 0.8332], ["O", 0.9672, 0.5688, 0.7652], ["O", 0.4261, 0.3052, 0.3226], ["Sc", 0.0525, 0.9074, 0.8267], ["Mg", 0.4385, 0.7025, 0.8321], ["O", 0.8442, 0.0721, 0.3461], ["O", 0.3426, 0.5364, 0.8821], ["O", 0.2928, 0.9973, 0.6339], ["O", 0.757, 0.9542, 0.74], ["Sc", 0.3042, 0.1971, 0.635], ["Sc", 0.1992, 0.3265, 0.7599], ["O", 0.0389, 0.308, 0.5827], ["Mg", 0.6529, 0.9273, 0.6666], ["O", 0.709, 0.4838, 0.3597], ["Sc", 0.4114, 0.9152, 0.3305], ["O", 0.8571, 0.8538, 0.2761], ["O", 0.534, 0.8549, 0.5044], ["O", 0.1603, 0.9198, 0.4551], ["O", 0.9047, 0.8016, 0.6925], ["O", 0.7018, 0.4704, 0.2446], ["O", 0.3055, 0.4847, 0.2556], ["Sc", 0.9118, 0.593, 0.8474], ["Sc", 0.8307, 0.8152, 0.6117], ["O", 0.2444, 0.6732, 0.825], ["O", 0.2016, 0.8939, 0.7672], ["O", 0.0089, 0.2513, 0.697], ["O", 0.4284, 0.0049, 0.4182], ["O", 0.8264, 0.1425, 0.4543], ["O", 0.845, 0.6342, 0.4808], ["O", 0.661, 0.1133, 0.6779], ["O", 0.4127, 0.0355, 0.5326], ["O", 0.1759, 0.3606, 0.4693], ["O", 0.2833, 0.046, 0.8654], ["Sc", 0.731, 0.759, 0.7499], ["Sc", 0.6594, 0.2836, 0.7185], ["O", 0.7944, 0.5985, 0.604], ["Sc", 0.9336, 0.8476, 0.459], ["O", 0.5539, 0.6508, 0.7885], ["Mg", 0.1485, 0.4814, 0.5297], ["O", 0.0813, 0.3391, 0.3538], ["Sc", 0.0525, 0.9849, 0.3018], ["Sc", 0.1218, 0.9094, 0.6889], ["Sc", 0.4285, 0.6593, 0.3045], ["O", 0.4727, 0.5061, 0.5774], ["Sc", 0.8788, 0.5885, 0.6871], ["O", 0.8076, 0.3011, 0.3205], ["Mg", 0.8327, 0.4914, 0.4243], ["O", 0.0155, 0.549, 0.3922], ["O", 0.7718, 0.0785, 0.862], ["O", 0.5537, 0.1123, 0.3198], ["O", 0.6744, 0.5026, 0.7245], ["Sc", 0.3356, 0.1335, 0.7862], ["O", 0.3226, 0.3696, 0.6763], ["Sc", 0.3647, 0.3606, 0.5033], ["Sc", 0.7472, 0.864, 0.3489], ["O", 0.1881, 0.7749, 0.5439], ["Sc", 0.9719, 0.6449, 0.5488], ["Sc", 0.2427, 0.3149, 0.3128], ["Sc", 0.0907, 0.7439, 0.3578], ["Sc", 0.0219, 0.1873, 0.4241], ["Sc", 0.7168, 0.1466, 0.3771], ["O", 0.4552, 0.8314, 0.2564], ["O", 0.513, 0.2709, 0.6523], ["Sc", 0.1716, 0.6762, 0.7491], ["O", 0.6115, 0.6519, 0.325], ["Mg", 0.2914, 0.8609, 0.8524], ["O", 0.4003, 0.259, 0.4377], ["O", 0.123, 0.0865, 0.7625], ["Sc", 0.5199, 0.0808, 0.6115], ["Sc", 0.5361, 0.487, 0.659], ["Sc", 0.5294, 0.2002, 0.4793], ["O", 0.9595, 0.4625, 0.8842], ["O", 0.6901, 0.4712, 0.8565], ["O", 0.9705, 0.4807, 0.5155], ["O", 0.9721, 0.039, 0.4932], ["O", 0.5455, 0.8417, 0.3644], ["O", 0.6942, 0.7649, 0.5458], ["O", 0.0261, 0.3945, 0.2424], ["O", 0.99, 0.8476, 0.5566], ["Sc", 0.492, 0.7056, 0.583], ["Mg", 0.962, 0.0597, 0.7091], ["Sc", 0.1886, 0.522, 0.4012], ["Mg", 0.1798, 0.425, 0.647], ["O", 0.6207, 0.7172, 0.6587], ["O", 0.3625, 0.5157, 0.3703], ["O", 0.261, 0.699, 0.3441], ["Mg", 0.8313, 0.2882, 0.5038], ["O", 0.4745, 0.8685, 0.6245], ["O", 0.2459, 0.1839, 0.5527], ["Mg", 0.8872, 0.2765, 0.8532], ["O", 0.0794, 0.777, 0.8727], ["O", 0.096, 0.1628, 0.2651], ["O", 0.5097, 0.1391, 0.7688], ["Mg", 0.9499, 0.2186, 0.2885], ["H", 0.676, 0.472, 0.205], ["H", 0.9815, 0.3988, 0.2077], ["H", 0.4178, 0.8299, 0.2188], ["H", 0.2164, 0.4664, 0.238], ["H", 0.3034, 0.0944, 0.9016], ["H", 0.6604, 0.3847, 0.8768], ["H", 0.721, 0.0184, 0.8936], ["H", 0.3714, 0.4763, 0.8998]]}, "structure_after_r2scan": {"lattice_angstrom": [[10.97, 0.0, 0.0], [-5.485, 9.5, 0.0], [0.0, 0.0, 23.289]], "sites_fractional": [["W", 0.1139, 0.6902, 0.0574], ["S", 0.78, 0.3548, 0.991], ["S", 0.7821, 0.3566, 0.1259], ["W", 0.2804, 0.0227, 0.0584], ["S", 0.9452, 0.6872, 0.9904], ["S", 0.9468, 0.6889, 0.1255], ["W", 0.1138, 0.1889, 0.0589], ["S", 0.7805, 0.8567, 0.9903], ["S", 0.7814, 0.8568, 0.1257], ["W", 0.2825, 0.5231, 0.0588], ["S", 0.9481, 0.1901, 0.9909], ["S", 0.947, 0.1894, 0.1257], ["W", 0.4476, 0.8566, 0.0594], ["S", 0.1173, 0.5236, 0.9913], ["S", 0.1157, 0.5257, 0.1246], ["W", 0.4458, 0.3555, 0.0586], ["S", 0.1134, 0.0226, 0.9909], ["S", 0.1128, 0.021, 0.1258], ["W", 0.6144, 0.6913, 0.0581], ["S", 0.2796, 0.3548, 0.9916], ["S", 0.2797, 0.3549, 0.1264], ["W", 0.7808, 0.023, 0.0583], ["S", 0.4477, 0.6916, 0.9915], ["S", 0.4483, 0.6894, 0.1263], ["W", 0.6145, 0.1896, 0.059], ["S", 0.2825, 0.857, 0.9908], ["S", 0.279, 0.8557, 0.1259], ["W", 0.7802, 0.522, 0.0582], ["S", 0.4481, 0.1903, 0.9915], ["S", 0.4469, 0.1892, 0.1262], ["W", 0.9464, 0.855, 0.0579], ["S", 0.6126, 0.5229, 0.991], ["S", 0.6129, 0.5239, 0.1244], ["W", 0.948, 0.3566, 0.058], ["S", 0.613, 0.0225, 0.9916], ["S", 0.6153, 0.0235, 0.1265], ["O", 0.0793, 0.3271, 0.817], ["Mg", 0.1588, 0.4944, 0.8677], ["O", 0.8734, 0.754, 0.8113], ["Sc", 0.7635, 0.9761, 0.5113], ["Mg", 0.9934, 0.4681, 0.3101], ["O", 0.5375, 0.5425, 0.461], ["Sc", 0.6553, 0.0416, 0.7887], ["Sc", 0.807, 0.6437, 0.2955], ["O", 0.1392, 0.1154, 0.3738], ["Sc", 0.5297, 0.7194, 0.4402], ["O", 0.8431, 0.0039, 0.6142], ["O", 0.5701, 0.3493, 0.5263], ["Sc", 0.8724, 0.2231, 0.6317], ["O", 0.1081, 0.0564, 0.6461], ["Mg", 0.0527, 0.1225, 0.5729], ["Sc", 0.2891, 0.0692, 0.3956], ["Mg", 0.9804, 0.3741, 0.7442], ["O", 0.1086, 0.7098, 0.6657], ["Sc", 0.2083, 0.9659, 0.5433], ["O", 0.7947, 0.2567, 0.7811], ["O", 0.2322, 0.9378, 0.3251], ["O", 0.1962, 0.5058, 0.7227], ["O", 0.3779, 0.3185, 0.7967], ["O", 0.7192, 0.2851, 0.4377], ["Sc", 0.3615, 0.8507, 0.483], ["Mg", 0.2774, 0.7587, 0.6171], ["Mg", 0.5702, 0.4724, 0.8023], ["Sc", 0.5277, 0.4599, 0.3792], ["O", 0.7231, 0.1515, 0.5621], ["O", 0.9875, 0.6413, 0.2905], ["Sc", 0.6316, 0.3076, 0.3023], ["O", 0.318, 0.6498, 0.465], ["Sc", 0.6714, 0.5567, 0.5286], ["O", 0.9433, 0.8018, 0.3727], ["O", 0.8681, 0.3907, 0.6715], ["O", 0.7521, 0.8428, 0.4367], ["O", 0.2886, 0.5879, 0.5948], ["O", 0.498, 0.895, 0.8331], ["O", 0.9776, 0.563, 0.7654], ["O", 0.4339, 0.2992, 0.3217], ["Sc", 0.0631, 0.9016, 0.8256], ["Mg", 0.4467, 0.6945, 0.8328], ["O", 0.8523, 0.0655, 0.3445], ["O", 0.3493, 0.528, 0.8849], ["O", 0.3074, 0.9916, 0.6339], ["O", 0.7633, 0.9459, 0.7415], ["Sc", 0.3193, 0.1925, 0.634], ["Sc", 0.2045, 0.3146, 0.7597], ["O", 0.0563, 0.3027, 0.5849], ["Mg", 0.6644, 0.9217, 0.6674], ["O", 0.7158, 0.4773, 0.3583], ["Sc", 0.418, 0.9093, 0.3313], ["O", 0.8657, 0.8461, 0.2754], ["O", 0.5455, 0.8518, 0.5052], ["O", 0.1673, 0.9203, 0.4556], ["O", 0.9161, 0.7984, 0.6931], ["O", 0.7005, 0.4649, 0.2414], ["O", 0.3142, 0.4808, 0.2552], ["Sc", 0.9203, 0.588, 0.8472], ["Sc", 0.8394, 0.8075, 0.612], ["O", 0.2529, 0.6679, 0.8251], ["O", 0.2138, 0.8876, 0.7672], ["O", 0.0191, 0.2423, 0.6987], ["O", 0.4328, 0.9966, 0.418], ["O", 0.8367, 0.1398, 0.4527], ["O", 0.8561, 0.6296, 0.481], ["O", 0.6727, 0.1081, 0.6778], ["O", 0.4258, 0.0323, 0.5322], ["O", 0.1857, 0.3566, 0.4691], ["O", 0.2926, 0.0402, 0.8654], ["Sc", 0.7394, 0.7516, 0.7507], ["Sc", 0.671, 0.2786, 0.7179], ["O", 0.803, 0.5928, 0.6046], ["Sc", 0.9398, 0.8432, 0.4601], ["O", 0.562, 0.6413, 0.7894], ["Mg", 0.1574, 0.4737, 0.5314], ["O", 0.0872, 0.3351, 0.3531], ["Sc", 0.0599, 0.9787, 0.3022], ["Sc", 0.1347, 0.9058, 0.6887], ["Sc", 0.4356, 0.6539, 0.3054], ["O", 0.4837, 0.4995, 0.5771], ["Sc", 0.8907, 0.5836, 0.6876], ["O", 0.8145, 0.2965, 0.3187], ["Mg", 0.838, 0.487, 0.4227], ["O", 0.0243, 0.5439, 0.3943], ["O", 0.7733, 0.0728, 0.8639], ["O", 0.5597, 0.1074, 0.321], ["O", 0.6857, 0.4962, 0.7252], ["Sc", 0.3453, 0.1273, 0.7863], ["O", 0.3364, 0.3627, 0.6771], ["Sc", 0.3744, 0.3571, 0.5028], ["Sc", 0.7558, 0.8575, 0.3488], ["O", 0.199, 0.7709, 0.5434], ["Sc", 0.9821, 0.6401, 0.5495], ["Sc", 0.2506, 0.3097, 0.3128], ["Sc", 0.0962, 0.7361, 0.3579], ["Sc", 0.031, 0.1825, 0.4246], ["Sc", 0.7273, 0.1429, 0.3756], ["O", 0.4661, 0.8278, 0.2569], ["O", 0.5284, 0.2666, 0.6509], ["Sc", 0.1824, 0.67, 0.7486], ["O", 0.6192, 0.6463, 0.3251], ["Mg", 0.3007, 0.8567, 0.8504], ["O", 0.4091, 0.2561, 0.4365], ["O", 0.1326, 0.077, 0.7619], ["Sc", 0.5321, 0.0739, 0.6109], ["Sc", 0.5497, 0.4811, 0.6587], ["Sc", 0.5352, 0.1942, 0.4769], ["O", 0.9649, 0.4543, 0.8848], ["O", 0.6992, 0.4664, 0.8583], ["O", 0.9793, 0.4726, 0.5196], ["O", 0.9801, 0.0365, 0.4949], ["O", 0.5535, 0.8362, 0.365], ["O", 0.7052, 0.7617, 0.5457], ["O", 0.0344, 0.387, 0.2418], ["O", 0.0004, 0.8432, 0.5572], ["Sc", 0.5033, 0.6999, 0.5839], ["Mg", 0.9687, 0.0479, 0.7067], ["Sc", 0.1984, 0.5166, 0.4023], ["Mg", 0.1959, 0.4214, 0.6478], ["O", 0.6311, 0.7101, 0.659], ["O", 0.3685, 0.5059, 0.3694], ["O", 0.2682, 0.691, 0.3438], ["Mg", 0.8374, 0.2838, 0.5027], ["O", 0.4872, 0.8637, 0.6243], ["O", 0.2595, 0.18, 0.552], ["Mg", 0.8946, 0.2686, 0.853], ["O", 0.089, 0.7714, 0.8723], ["O", 0.1042, 0.1564, 0.2644], ["O", 0.5206, 0.1353, 0.7686], ["Mg", 0.9578, 0.2106, 0.2869], ["H", 0.6431, 0.468, 0.2106], ["H", 0.9864, 0.3954, 0.2089], ["H", 0.424, 0.8213, 0.2201], ["H", 0.2245, 0.4617, 0.2378], ["H", 0.3202, 0.0935, 0.9006], ["H", 0.6735, 0.3794, 0.8777], ["H", 0.7105, 0.0072, 0.8917], ["H", 0.3642, 0.4491, 0.882]]}, "definitions": "The barrier for holes is the channel's valence edge less the insulator's, and that for electrons is the insulator's conduction edge less the channel's. By our own rule, the glass's valence edge passes over one filled level for every 20 anions, which in oxides usually puts it 0.2 to 0.7 eV under the highest, and with nitrogen can put it further. Its conduction edge passes over up to as many empty levels that are spread over fewer than ten atoms.", "run_times": ["r²SCAN and HSE06 on the channel in our DFT code, 2 runs (3 to 12 atoms): 22 to 28 s each on 16 vCPUs (AMD EPYC, Intel Xeon).", "melt, quench and vibrations of the glass with PET-MAD, 6 runs (113 atoms): 2,331 to 2,720 s each on 4 vCPUs (AMD EPYC).", "r²SCAN relaxation of the glass in our DFT code, 6 runs (113 atoms): 90 to 636 s each on 16 vCPUs (AMD EPYC).", "levels of the glass in our DFT code, once with HSE06 and twice with dielectric-dependent PBE0, 6 runs (113 atoms): 336 to 521 s each on 16 vCPUs (AMD EPYC).", "melt and quench of the film with PET-MAD, 16 runs (139 atoms): 885 to 2,662 s each on 4 vCPUs (AMD EPYC, Intel Xeon).", "relaxation of the sheet on the film with PET-MAD and D3, 16 runs (175 atoms): 467 to 805 s each on 4 vCPUs (AMD EPYC).", "r²SCAN+rVV10 relaxation of the stack in our DFT code, 16 runs (175 atoms): 71 to 154 s each on 16 vCPUs (AMD EPYC, Intel Xeon)."]}